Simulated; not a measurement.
{"formula": "Ti2Pt2GaSb", "space_group": "I-42d", "property": "surface energy and band edges", "of": {"face": "(0 0 1)", "termination": "half a plane of Pt, with Ti2GaSb at 1.52 Å beneath it as cut"}, "method": {"name": "r²SCAN on a slab, with HSE06 for the band edges that are marked so", "program": "dft", "known_error": "In our tests on ten faces, ionisation energies were on average 0.4 eV off in HSE06 and 0.8 in r²SCAN, and up to 1.1 and 1.7 too low (MgO), and seven faces' affinities 0.3 and 0.4 eV off on average, and up to 0.9 and 1.2; the surface energy is untested."}, "notes": ["The band edges given are the crystal's own.", "The surface stress is rough: in our test on one face of a metal, it went from 0.8 to 1.9 N/m with the mesh and the thickness.", "The cut leaves half of one plane on each side, and a face that ends in a whole plane can have very different values.", "The slab is bare and stoichiometric. A learned potential (PET-OMat) chose its cut and starting positions, from which r²SCAN relaxed it, with its middle held. A reconstruction may have been missed.", "The remaining notes are on the crystal's structure and ground state.", "In an intermetallic compound, boride, carbide or silicide of a transition metal, the gap in r²SCAN can be too wide as well as too narrow.", "With spin–orbit coupling a gap in r²SCAN is usually too narrow, so it needn't be nearer the real one than the gap without."], "caution": "Some of these results are doubtful; see the notes after them.", "values": {"surface_energy_J_per_m2": 2.02, "ionisation_energy_eV": 4.73, "electron_affinity_eV": 3.81, "ionisation_energy_hse06_eV": 4.86, "electron_affinity_hse06_eV": 3.44, "work_function_eV": 4.17, "gap_at_face_eV": 0.0, "tensile_surface_stress_averaged_over_directions_N_per_m": 1.9, "outer_atoms_move_out_from_slab_middle_A": {"Pt": -0.36}}, "structure": {"cell": {"a": 6.087, "c": 12.15}, "sites": [["Ti", "8c", 0, 0, 0.2438], ["Pt", "8d", 0.2412, 0.25, 0.125], ["Ga", "4a", 0, 0, 0], ["Sb", "4b", 0, 0, 0.5]], "relaxed_in": "r²SCAN", "starting_structure": "a calculated one from the Open Quantum Materials Database", "slab": {"atoms": 36, "thickness_A": 18.2, "surface_cell": {"a": 6.09, "b": 6.09, "gamma": 90.0}}}, "ground_state": {"method": "r²SCAN", "program": "dft", "energy_above_hull_meV_per_atom": 0, "magnetic_order": "none"}, "notes_on_the_results": {"notes": ["The face has states of its own at the Fermi level. Moments or a larger reconstruction could open a gap and lower the energy.", "HSE06 was run on a mesh that is coarse for a slab with no gap, so its band edges are less sure.", "The cut breaks 10.8 Ti–Pt (2.56 to 2.71 Å), 5.4 Pt–Ga (2.60 Å), 5.4 Pt–Sb (2.67 Å), 5.4 Ti–Ga (2.96 Å) and 5.4 Ti–Sb (3.11 Å) bonds per nm², for the two new faces together.", "The values leave out spin–orbit coupling, which takes the crystal's gap from 0.92 to 0.81 eV, and can move both band edges.", "Another cut of this face gives 2.11 J/m², as the mean of its two sides."]}, "run_times": {"this_property": ["The learned potential PET-OMat, first guess at the structure, which DFT may not use (12 atoms): 7 s on 4 vCPUs (Intel Xeon).", "The learned potential PET-OMat, screening and relaxations of candidate slabs, 3 runs (at most 128 atoms): from 38 s (1 face) to 5.2 min (13 faces) on 16 vCPUs (AMD EPYC), summing to 6.8 min.", "r²SCAN single point, 21 runs: from 26 s (24 atoms, 20 k-points, cell with vacuum) to 6.6 min (60 atoms, 56 k-points, cell with vacuum) on 16 vCPUs, summing to 39 min.", "r²SCAN single point, 7 runs: from 47 s (12 atoms, 150 k-points) to 2.3 min (24 atoms, 105 k-points) on 4 vCPUs (Intel Xeon), summing to 9.2 min.", "r²SCAN relaxation in a fixed cell, 13 runs (cell with vacuum): from 33 s (24 atoms, 12 k-points, 6 steps) to 3.5 min (60 atoms, 25 k-points, 6 steps) on 16 vCPUs, summing to 15 min.", "HSE06 single point with band energies (12 atoms, 75 k-points, bands at 1 k-point): 46 s on 16 vCPUs (Intel Xeon).", "r²SCAN single point with band energies (12 atoms, 75 k-points, bands at 1 k-point): 20 s on 4 vCPUs (Intel Xeon).", "r²SCAN single point with band energies, 3 runs (cell with vacuum): from 77 s (36 atoms, 20 k-points, bands at 20 k-points) to 4.5 min (72 atoms, 15 k-points, bands at 14 k-points) on 16 vCPUs (Intel Xeon), summing to 9.8 min.", "HSE06 single point, 5 runs (cell with vacuum): from 2.5 min (24 atoms, 9 k-points) to 9.8 min (48 atoms, 6 k-points) on 16 vCPUs (Intel Xeon), summing to 25 min.", "Together these used 26 vCPU-hours.", "These runs were for 5 cuts of its faces together."]}}